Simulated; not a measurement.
{"formula": "Y2SiO5", "space_group": "P2_1/c", "property": "point defect", "of": {"defect": "F on O's site", "site": ["O", "4e", 0.1139, 0.119, 0.94]}, "method": {"name": "HSE06 supercell at one k-point, with the atoms held where r²SCAN left them after a search in PBEsol, and corrected for its size", "program": "VASP 6.6.1, with our DFT code for the band gap and the permittivities, and pydefect 0.10.1 for the correction", "known_error": "Twenty donors' levels were 0.13 eV from measured ones on average, but the eight deeper than 0.1 eV were 0.3 off and the worst 1.2."}, "notes": ["Only the nearest neighbours are listed, so longer bonds may be left out.", "The remaining notes are on the crystal's structure and ground state.", "The gap in r²SCAN is typically 20 to 30% too narrow, by our tests."], "caution": "Some of these results are doubtful; see the notes after them.", "structure": {"cell": {"a": 9.051, "b": 6.872, "c": 6.689, "beta": 106.13}, "sites": [["Y", "4e", 0.0268, 0.1253, 0.2325], ["Y", "4e", 0.3763, 0.1394, 0.0621], ["Si", "4e", 0.2995, 0.5884, 0.0277], ["O", "4e", 0.1153, 0.6352, 0.9922], ["O", "4e", 0.1139, 0.119, 0.94], ["O", "4e", 0.292, 0.0713, 0.3404], ["O", "4e", 0.3747, 0.0487, 0.728], ["O", "4e", 0.3961, 0.7188, 0.5216]], "relaxed_in": "r²SCAN", "starting_structure": "a calculated one from the Open Quantum Materials Database"}, "values": {"host_band_gap_eV": 6.52, "stable_charges": null, "transition_levels": [{"charges": "+1/0", "above_valence_band_eV": null, "below_conduction_band_eV": null}, {"charges": "0/-1", "above_valence_band_eV": null, "below_conduction_band_eV": null}]}, "ground_state": {"method": "r²SCAN", "program": "our DFT code", "energy_above_hull_meV_per_atom": 12, "magnetic_order": "none"}, "notes_on_the_results": {"notes": ["Charges from +1 to −1 were calculated, in a supercell of 64 atoms whose images lie 9.6 Å apart. There, at one mean-value k-point, away from Γ, VASP relaxed twelve defect structures with PBEsol, and then, with r²SCAN, the best at each charge that the defect held. A relaxation stops, often at its first step in the second functional, once it is predicted to gain under 4 meV more in the first or 8 meV in the second, and that gain is counted. One that runs out of steps may have up to 50 meV left. The size correction (after Kumagai and Oba) uses a static permittivity of 12.0 to 13.8 by axis. Of three sites it is on the one that is lowest at a charge of +1, by 0.48 and 0.93 eV in PBEsol. Its other charges were started only there, and on another site its levels may differ. Of the five sites that O has, only three were calculated.", "VASP then ran HSE06 on four of the defect's structures and on the perfect cell, with the atoms held. Those are the states that were stable in r²SCAN or might become so, and the hybrid hasn't tested any other charge. The valence-band top is the perfect cell's highest level, moved by r²SCAN's step from its k-point to the true top, and the gap of 6.5 eV is HSE06's by our DFT code.", "As the Fermi level rises through the gap, the defect's charge seems to go from +1 to 0, then −1. (+1/0) isn't settled: at a charge of 0, the study in r²SCAN, with self-interaction taken out, traps its electron, and the hybrid binds it less than that study does, and by under 0.6 eV if at all, on a structure from that study. Whatever that state's energy, the charges +1 and −1 cross 6.17 eV above the valence-band top and 0.35 eV below the conduction-band bottom, so the donor level is at least that deep. (0/−1) isn't settled: at a charge of 0, the study in r²SCAN, with self-interaction taken out, traps its electron, and the hybrid binds it less than that study does, and by under 0.6 eV if at all, on a structure from that study. The charge of −1 may not be stable at all, since the state at a charge of 0 may lie lower.", "Counting from the valence-band top, the study from r²SCAN's energies, in the same gap, has (+1/0) at 5.56 eV. That study's energy at a charge of 0 isn't plain r²SCAN's, whose self-interaction tends to spread a carrier. The trapped electron's energy is taken from its orbital, as calculated in the same structure without that carrier.", "At a charge of +1, it has 4 Y at 2.31 to 2.50 Å and 3 O at 2.66 to 2.79 Å, where O had 4 Y at 2.23 to 2.30 Å and 3 O at 2.73 to 2.86 Å. At a charge of −1, it has 3 Y at 2.14 to 2.37 Å, where O had 4 Y at 2.23 to 2.30 Å (of which 1 Y is now 2.65 Å away), and lies 0.5 Å off the site.", "With self-interaction taken out, the study in r²SCAN traps an electron 0.96 eV from the conduction-band bottom, at a charge of 0. Methods can differ by half an eV or more on such a carrier, even on one structure.", "These further numbers aren't settled. A state at a charge of 0 isn't counted, since a carrier is bound less than in r²SCAN with its self-interaction taken out. If it is counted, then by HSE06's own states, at +1, 0 and −1, (+1/0) lies 0.46 eV below the conduction-band bottom, and (0/−1) lies 0.24 eV below the conduction-band bottom.", "No starting structure put a second electron into the first one's distortion, so a state with two may lie lower than any here, which would deepen its level or add one.", "HSE06 often makes so wide a gap too narrow, by a few tenths of an eV or, in the widest, by over 2 eV, so levels may lie further from one edge or both than is given, and one just inside the true gap may be missed.", "The remaining notes are on the crystal's structure and ground state.", "The crystal lies 12 meV per atom above another structure of this formula, a measured one (COD 1542007) in space group C2/c."]}, "run_times": {"this_property": ["Our DFT code, r²SCAN single point (32 atoms, 24 k-points): 12 s on 4 vCPUs (AMD EPYC).", "Our DFT code, HSE06 single point with band energies (32 atoms, 18 k-points, bands at 2 k-points): 91 s on 16 vCPUs (AMD EPYC).", "Our DFT code, r²SCAN single point with band energies (32 atoms, 54 k-points, bands at 4 k-points): 13 s on 16 vCPUs (AMD EPYC).", "Our DFT code, r²SCAN DFPT Γ-point phonons, permittivity and Born charges with their ground state (32 atoms, 24 k-points, further k-points of its own for the field's response): 72 s on 16 vCPUs (AMD EPYC).", "pydefect, finite-size charge corrections, 17 runs: 2 to 5 s each on 4 vCPUs (AMD EPYC), summing to 48 s.", "Its runs, timed or not, include those on the perfect crystal, and the semilocal search for the defect's structures."]}}